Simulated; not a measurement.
{"formula": "VCoB", "space_group": "Pmma", "property": "relaxed structure and formation energy", "method": {"name": "r²SCAN", "program": "dft", "known_error": "On magnetic metals in our tests, it missed measured formation enthalpies by 0.08 eV per atom and volumes by 2% on average. Its competing phases and elements may have used any of our builds. Put on one zero, their energies agreed within 0.13 meV per atom in nine of ten, but about one magnetic run in fifty ended in another state."}, "notes": ["A learned potential took the relaxation's first steps, and DFT finished it. No distortion of lower symmetry was looked for, except any that an order of spins or orbitals brings, so the crystal may be unstable against one.", "The hull is built from a list of measured and predicted phases of these elements, in the same method. Most of those were relaxed by a learned potential and then loosely by DFT, which in a few left the potential's cell as it was.", "In our tests the cohesive energies of 22 transition metals missed by 0.4 eV per atom on average, and a compound carries its elements' errors in proportion.", "The states at the Fermi level are averaged over about 0.1 eV.", "A label such as V1 counts that element's sites, in the structure's order.", "The formation energy is relative to bcc V, ferromagnetic fcc Co (lower in r²SCAN than its usual form) and α-rhombohedral B.", "r²SCAN puts the magnetic metals Cr, Fe and Co too low in energy beside many of their compounds, so one that has been made can seem unstable, most of all where that element is among its competing phases. In our tests, the formation energies of CoSb, Co₂P, Zr₂Co, HfCo₂, FeGe, FeSi and Cr₃Si lay about 0.1 to 0.2 eV per atom above measured ones, but those of Pt's alloys with Cr or Fe (CrPt₃, FePt, FePt₃ and Fe₃Pt) lay about as far below.", "r²SCAN can give a metal moments that are too large, or that the real one lacks, and can choose the wrong order."], "structure": {"cell": {"a": 9.975, "b": 2.94, "c": 5.797}, "sites": [["V", "2e", 0.25, 0, 0.1438], ["V", "4i", 0.0455, 0, 0.7697], ["Co", "2f", 0.25, 0.5, 0.8024], ["Co", "4j", 0.1225, 0.5, 0.426], ["B", "2e", 0.25, 0, 0.5494], ["B", "4j", 0.0854, 0.5, 0.0515]], "relaxed_in": "r²SCAN", "before_relaxation": {"source": "a calculated one from the Alexandria database", "space_group": "Pmma", "cell": {"a": 9.705, "b": 3.112, "c": 5.662}, "sites": [["V", "2e", 0.25, 0, 0.1421], ["V", "4i", 0.0419, 0, 0.7707], ["Co", "2f", 0.25, 0.5, 0.8003], ["Co", "4j", 0.124, 0.5, 0.4275], ["B", "2e", 0.25, 0, 0.5586], ["B", "4j", 0.0882, 0.5, 0.0497]]}}, "values": {"formation_energy_eV_per_atom": -0.555, "energy_above_hull_meV_per_atom": 57, "cohesive_energy_eV_per_atom": 5.75, "band_gap_eV": 0.0, "states_at_fermi_level_per_eV_per_atom": 0.41, "unenhanced_sommerfeld_coefficient_mJ_per_K2_per_mol_of_atoms": 0.96, "density_g_per_cm3": 7.07, "volume_Å3_per_atom": 9.45, "magnetic_order": "ferromagnetic", "kind_of_order_is_decided_in_this_method": true, "net_moment_μB_per_formula_unit": 1.54, "dimensions_of_bonding": 3, "is_polar": false, "nearest_neighbours_Å": {"B–B": 1.81, "Co–B": 2.07, "V–B": 2.22}, "neighbours": {"V1": "5 B (4 at 2.27 and 1 at 2.35 Å), 6 Co (2 at 2.47 and 4 at 2.54 Å) and 6 V (2 at 2.94, 2 at 2.98 and 2 at 2.99 Å)", "V2": "5 B (2 at 2.22, 2 at 2.23 and 1 at 2.41 Å), 6 Co (2 at 2.50, 2 at 2.52 and 2 at 2.59 Å) and 6 V at 2.82 to 3.26 Å", "Co1": "4 B (2 at 2.08 and 2 at 2.19 Å), 6 V (2 at 2.47 and 4 at 2.52 Å) and 2 Co at 2.53 Å [CoB₄ tetrahedron, angles 90 to 118°]", "Co2": "3 B (2 at 2.07 and 1 at 2.20 Å), 6 V (2 at 2.50, 2 at 2.54 and 2 at 2.59 Å) and 3 Co (1 at 2.53, 1 at 2.54 and 1 at 2.59 Å)", "B1": "6 Co (4 at 2.07 and 2 at 2.08 Å) and 3 V (1 at 2.35 and 2 at 2.41 Å) [BCo₆V₃ tricapped trigonal prism]", "B2": "1 B at 1.81 Å, 2 Co at 2.19 and 2.20 Å and 6 V (2 at 2.22, 2 at 2.23 and 2 at 2.27 Å)"}, "lowest_mixture_of_other_formulas": [{"formula": "VB", "space_group": "Cmcm", "share_of_atoms": 0.667, "formation_energy_eV_per_atom": -0.917, "structure_is_from": "the Materials Project"}, {"formula": "Co", "share_of_atoms": 0.333}], "energy_above_that_mixture_meV_per_atom": 57}, "notes_on_the_results": {"notes": ["Another structure of this formula, one from OQMD in space group Pnma, lies 46 meV per atom above the crystal."]}, "run_times": {"relaxation_and_ground_state": ["The learned potential PET-OMat, first guess at the structure, which DFT may not use (18 atoms): 13 s on 4 vCPUs (AMD EPYC).", "r²SCAN single point, 2 runs (18 atoms): 17 s (60 k-points, spin-polarised) and 21 s (270 k-points, light settings) on 4 vCPUs (AMD EPYC).", "r²SCAN single point, 25 runs (spin-polarised): from 12 s (18 atoms, 270 k-points, light settings) to 2.5 min (72 atoms, 144 k-points) on 16 vCPUs, summing to 13 min.", "r²SCAN relaxation, 4 runs (spin-polarised): from 26 s (18 atoms, 240 k-points, 6 steps) to 2.4 min (72 atoms, 60 k-points, 6 steps) on 16 vCPUs (AMD EPYC), summing to 4.9 min.", "r²SCAN single point with band energies (18 atoms, 576 k-points, bands at 246 k-points, spin-polarised): 49 s on 16 vCPUs (AMD EPYC).", "Together these used 5.2 vCPU-hours."]}}